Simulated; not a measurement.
{"series": "Responses to fields and strains: AlN with 9 X on cation sites and 3 anion vacancies, in a cell of 48 formula units, stress-free", "what_changes": "the element X", "about": "These values are gathered from the members' own records, and the series may have further members that aren't given here. A pair of members is compared in the methods that have both. The methods disagree on it if two put it in opposite orders, each by more than any stated margin, and it's otherwise too close to tell if one is within that margin. Signs are counted likewise. A percentage is null where the mean size is within the margin. Agreement between methods doesn't show that they're right.", "quantities": [{"quantity": "the wurtzite phase's static permittivity along c", "methods_and_checks": ["DFT, for one domain at 0 K, from structures that the learned potential PET-MAD proposed. Each functional has its own relaxations. Against measurements, the static permittivity of stress-free cells in r²SCAN+rVV10 had errors of −35 to +15% (9 values) in AlN and its alloys."], "members": [{"member": "Mg", "r²SCAN+rVV10": 10.01, "r²SCAN": 9.93, "PBEsol": 10.91, "LDA": 10.56, "HSE06": 9.68}, {"member": "Ca", "r²SCAN+rVV10": 14.13, "r²SCAN": 14.23, "PBEsol": 15.11, "LDA": 15.04, "HSE06": 13.83}, {"member": "Zn", "r²SCAN+rVV10": 9.74, "r²SCAN": 9.71, "PBEsol": 10.41, "LDA": 10.11, "HSE06": 9.43}, {"member": "Be", "r²SCAN+rVV10": 9.11, "r²SCAN": 9.1, "PBEsol": 9.74, "LDA": 9.49, "HSE06": 8.98}], "agreement": {"margin": 0.05, "all methods": {"on_each_member's_sign": {"agree": 4, "disagree": 0}, "on_each_pair's_order": {"agree": 6, "disagree": 0}}, "r²SCAN against r²SCAN+rVV10": {"on_each_member's_sign": {"agree": 4, "disagree": 0}, "on_each_pair's_order": {"agree": 6, "disagree": 0}, "mean_difference": -0.005, "mean_absolute_difference_as_percent_of_the_mean_size": 0.5, "mean_absolute_difference_in_changes_between_members_as_percent_of_their_mean_size": 3.7}, "PBEsol against r²SCAN+rVV10": {"on_each_member's_sign": {"agree": 4, "disagree": 0}, "on_each_pair's_order": {"agree": 6, "disagree": 0}, "mean_difference": 0.795, "mean_absolute_difference_as_percent_of_the_mean_size": 7.4, "mean_absolute_difference_in_changes_between_members_as_percent_of_their_mean_size": 8.3}, "LDA against r²SCAN+rVV10": {"on_each_member's_sign": {"agree": 4, "disagree": 0}, "on_each_pair's_order": {"agree": 6, "disagree": 0}, "mean_difference": 0.552, "mean_absolute_difference_as_percent_of_the_mean_size": 5.1, "mean_absolute_difference_in_changes_between_members_as_percent_of_their_mean_size": 11.7}, "HSE06 against r²SCAN+rVV10": {"on_each_member's_sign": {"agree": 4, "disagree": 0}, "on_each_pair's_order": {"agree": 6, "disagree": 0}, "mean_difference": -0.268, "mean_absolute_difference_as_percent_of_the_mean_size": 2.5, "mean_absolute_difference_in_changes_between_members_as_percent_of_their_mean_size": 4.0}}}, {"quantity": "the wurtzite phase's e33, in C/m²", "methods_and_checks": ["DFT, for one domain at 0 K, from structures that the learned potential PET-MAD proposed. Each functional has its own relaxations. Against measurements, the constants e of stress-free cells in r²SCAN+rVV10 had errors of −13 to +24% (14 values) in AlN and its alloys."], "members": [{"member": "Mg", "r²SCAN+rVV10": 1.93, "r²SCAN": 1.85, "PBEsol": 1.98, "LDA": 2.04, "HSE06": 1.86}, {"member": "Ca", "r²SCAN+rVV10": 1.27, "r²SCAN": 1.21, "PBEsol": 1.32, "LDA": 1.23, "HSE06": 1.23}, {"member": "Zn", "r²SCAN+rVV10": 1.4, "r²SCAN": 1.35, "PBEsol": 1.44, "LDA": 1.49, "HSE06": 1.37}, {"member": "Be", "r²SCAN+rVV10": 1.39, "r²SCAN": 1.34, "PBEsol": 1.47, "LDA": 1.52, "HSE06": 1.39}], "agreement": {"margin": 0.015, "all methods": {"on_each_member's_sign": {"agree": 4, "disagree": 0}, "on_each_pair's_order": {"agree": 5, "disagree": 0, "too_close_to_tell": 1}}, "r²SCAN against r²SCAN+rVV10": {"on_each_member's_sign": {"agree": 4, "disagree": 0}, "on_each_pair's_order": {"agree": 5, "disagree": 0, "too_close_to_tell": 1}, "mean_difference": -0.06, "mean_absolute_difference_as_percent_of_the_mean_size": 4.0, "mean_absolute_difference_in_changes_between_members_as_percent_of_their_mean_size": 5.0}, "PBEsol against r²SCAN+rVV10": {"on_each_member's_sign": {"agree": 4, "disagree": 0}, "on_each_pair's_order": {"agree": 5, "disagree": 0, "too_close_to_tell": 1}, "mean_difference": 0.055, "mean_absolute_difference_as_percent_of_the_mean_size": 3.7, "mean_absolute_difference_in_changes_between_members_as_percent_of_their_mean_size": 6.0}, "LDA against r²SCAN+rVV10": {"on_each_member's_sign": {"agree": 4, "disagree": 0}, "on_each_pair's_order": {"agree": 5, "disagree": 0, "too_close_to_tell": 1}, "mean_difference": 0.0725, "mean_absolute_difference_as_percent_of_the_mean_size": 6.2, "mean_absolute_difference_in_changes_between_members_as_percent_of_their_mean_size": 26.6}, "HSE06 against r²SCAN+rVV10": {"on_each_member's_sign": {"agree": 4, "disagree": 0}, "on_each_pair's_order": {"agree": 5, "disagree": 0, "too_close_to_tell": 1}, "mean_difference": -0.035, "mean_absolute_difference_as_percent_of_the_mean_size": 2.3, "mean_absolute_difference_in_changes_between_members_as_percent_of_their_mean_size": 11.1}}}, {"quantity": "the wurtzite phase's d33 with its plane clamped, in pm/V", "methods_and_checks": ["DFT, for one domain at 0 K, from structures that the learned potential PET-MAD proposed. Each functional has its own relaxations. Against measurements, the constants d of stress-free cells in r²SCAN+rVV10 had errors of −22 to +28% (9 values) in AlN and its alloys."], "members": [{"member": "Mg", "r²SCAN+rVV10": 7.93, "r²SCAN": 7.5, "PBEsol": 8.94, "LDA": 8.8, "HSE06": 7.59}, {"member": "Ca", "r²SCAN+rVV10": 5.73, "r²SCAN": 5.39, "PBEsol": 6.69, "LDA": 6.14, "HSE06": 5.58}, {"member": "Zn", "r²SCAN+rVV10": 4.61, "r²SCAN": 4.43, "PBEsol": 5.09, "LDA": 5.0, "HSE06": 4.52}, {"member": "Be", "r²SCAN+rVV10": 4.27, "r²SCAN": 4.12, "PBEsol": 4.91, "LDA": 4.87, "HSE06": 4.29}], "agreement": {"margin": 0.05, "all methods": {"on_each_member's_sign": {"agree": 4, "disagree": 0}, "on_each_pair's_order": {"agree": 6, "disagree": 0}}, "r²SCAN against r²SCAN+rVV10": {"on_each_member's_sign": {"agree": 4, "disagree": 0}, "on_each_pair's_order": {"agree": 6, "disagree": 0}, "mean_difference": -0.275, "mean_absolute_difference_as_percent_of_the_mean_size": 4.9, "mean_absolute_difference_in_changes_between_members_as_percent_of_their_mean_size": 8.3}, "PBEsol against r²SCAN+rVV10": {"on_each_member's_sign": {"agree": 4, "disagree": 0}, "on_each_pair's_order": {"agree": 6, "disagree": 0}, "mean_difference": 0.772, "mean_absolute_difference_as_percent_of_the_mean_size": 13.7, "mean_absolute_difference_in_changes_between_members_as_percent_of_their_mean_size": 15.8}, "LDA against r²SCAN+rVV10": {"on_each_member's_sign": {"agree": 4, "disagree": 0}, "on_each_pair's_order": {"agree": 6, "disagree": 0}, "mean_difference": 0.568, "mean_absolute_difference_as_percent_of_the_mean_size": 10.1, "mean_absolute_difference_in_changes_between_members_as_percent_of_their_mean_size": 13.5}, "HSE06 against r²SCAN+rVV10": {"on_each_member's_sign": {"agree": 4, "disagree": 0}, "on_each_pair's_order": {"agree": 6, "disagree": 0}, "mean_difference": -0.14, "mean_absolute_difference_as_percent_of_the_mean_size": 2.7, "mean_absolute_difference_in_changes_between_members_as_percent_of_their_mean_size": 9.4}}}, {"quantity": "the wurtzite phase's thickness coupling kt², in %", "methods_and_checks": ["DFT, for one domain at 0 K, from structures that the learned potential PET-MAD proposed. Each functional has its own relaxations. Against measurements, the coupling of stress-free cells in r²SCAN+rVV10 had errors of −4 to +94% (7 values) in AlN and its alloys."], "members": [{"member": "Mg", "r²SCAN+rVV10": 14.7, "r²SCAN": 13.6, "PBEsol": 15.5, "LDA": 16.1, "HSE06": 14.2}, {"member": "Ca", "r²SCAN+rVV10": 5.5, "r²SCAN": 4.9, "PBEsol": 6.2, "LDA": 5.4, "HSE06": 5.3}, {"member": "Zn", "r²SCAN+rVV10": 7.0, "r²SCAN": 6.5, "PBEsol": 7.4, "LDA": 7.7, "HSE06": 6.9}, {"member": "Be", "r²SCAN+rVV10": 6.8, "r²SCAN": 6.4, "PBEsol": 7.7, "LDA": 8.1, "HSE06": 7.0}], "agreement": {"margin": 0.15, "all methods": {"on_each_member's_sign": {"agree": 4, "disagree": 0}, "on_each_pair's_order": {"agree": 5, "disagree": 1}}, "r²SCAN against r²SCAN+rVV10": {"on_each_member's_sign": {"agree": 4, "disagree": 0}, "on_each_pair's_order": {"agree": 5, "disagree": 0, "too_close_to_tell": 1}, "mean_difference": -0.65, "mean_absolute_difference_as_percent_of_the_mean_size": 7.6, "mean_absolute_difference_in_changes_between_members_as_percent_of_their_mean_size": 7.9}, "PBEsol against r²SCAN+rVV10": {"on_each_member's_sign": {"agree": 4, "disagree": 0}, "on_each_pair's_order": {"agree": 5, "disagree": 1}, "mean_difference": 0.7, "mean_absolute_difference_as_percent_of_the_mean_size": 8.2, "mean_absolute_difference_in_changes_between_members_as_percent_of_their_mean_size": 5.8}, "LDA against r²SCAN+rVV10": {"on_each_member's_sign": {"agree": 4, "disagree": 0}, "on_each_pair's_order": {"agree": 5, "disagree": 1}, "mean_difference": 0.825, "mean_absolute_difference_as_percent_of_the_mean_size": 10.3, "mean_absolute_difference_in_changes_between_members_as_percent_of_their_mean_size": 18.3}, "HSE06 against r²SCAN+rVV10": {"on_each_member's_sign": {"agree": 4, "disagree": 0}, "on_each_pair's_order": {"agree": 5, "disagree": 0, "too_close_to_tell": 1}, "mean_difference": -0.15, "mean_absolute_difference_as_percent_of_the_mean_size": 2.9, "mean_absolute_difference_in_changes_between_members_as_percent_of_their_mean_size": 7.9}}}, {"quantity": "the wurtzite phase's C33, in GPa", "methods_and_checks": ["DFT, for one domain at 0 K, from structures that the learned potential PET-MAD proposed. Each functional has its own relaxations. Against measurements, the stiffness of stress-free cells in r²SCAN+rVV10 had errors of −16 to +14% (19 values) in AlN and its alloys."], "members": [{"member": "Mg", "r²SCAN+rVV10": 243.0, "r²SCAN": 246.0, "PBEsol": 222.0, "LDA": 232.0, "HSE06": 246.0}, {"member": "Ca", "r²SCAN+rVV10": 222.0, "r²SCAN": 225.0, "PBEsol": 198.0, "LDA": 200.0, "HSE06": 220.0}, {"member": "Zn", "r²SCAN+rVV10": 304.0, "r²SCAN": 305.0, "PBEsol": 283.0, "LDA": 298.0, "HSE06": 303.0}, {"member": "Be", "r²SCAN+rVV10": 324.0, "r²SCAN": 325.0, "PBEsol": 299.0, "LDA": 312.0, "HSE06": 323.0}], "agreement": {"margin": 1.5, "all methods": {"on_each_member's_sign": {"agree": 4, "disagree": 0}, "on_each_pair's_order": {"agree": 6, "disagree": 0}}, "r²SCAN against r²SCAN+rVV10": {"on_each_member's_sign": {"agree": 4, "disagree": 0}, "on_each_pair's_order": {"agree": 6, "disagree": 0}, "mean_difference": 2.0, "mean_absolute_difference_as_percent_of_the_mean_size": 0.7, "mean_absolute_difference_in_changes_between_members_as_percent_of_their_mean_size": 2.2}, "PBEsol against r²SCAN+rVV10": {"on_each_member's_sign": {"agree": 4, "disagree": 0}, "on_each_pair's_order": {"agree": 6, "disagree": 0}, "mean_difference": -22.8, "mean_absolute_difference_as_percent_of_the_mean_size": 8.3, "mean_absolute_difference_in_changes_between_members_as_percent_of_their_mean_size": 4.1}, "LDA against r²SCAN+rVV10": {"on_each_member's_sign": {"agree": 4, "disagree": 0}, "on_each_pair's_order": {"agree": 6, "disagree": 0}, "mean_difference": -12.8, "mean_absolute_difference_as_percent_of_the_mean_size": 4.7, "mean_absolute_difference_in_changes_between_members_as_percent_of_their_mean_size": 13.4}, "HSE06 against r²SCAN+rVV10": {"on_each_member's_sign": {"agree": 4, "disagree": 0}, "on_each_pair's_order": {"agree": 6, "disagree": 0}, "mean_difference": -0.25, "mean_absolute_difference_as_percent_of_the_mean_size": 0.6, "mean_absolute_difference_in_changes_between_members_as_percent_of_their_mean_size": 4.1}}}]}